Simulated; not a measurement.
{"formula": "Ba2PdPt4In3", "space_group": "P-4m2", "property": "relaxed structure and formation energy", "method": {"name": "r²SCAN", "program": "our DFT code", "known_error": "On alloys and other crystals with few anions or none in our tests, it missed measured formation enthalpies by 0.05 eV per atom and volumes by 1.5% on average. Its competing phases and elements may have used any of our builds. Put on one zero, their energies agreed within 0.13 meV per atom in nine of ten, but about one magnetic run in fifty ended in another state."}, "notes": ["A learned potential took the relaxation's first steps, and DFT finished it. No distortion of lower symmetry was looked for, except any that an order of spins or orbitals brings, so the crystal may be unstable against one.", "The values with spin–orbit coupling rest on a further run, with no atom moved. All the others leave it out. In our tests on six compounds, our DFT code and VASP differed by 0.01 eV per atom on average in the coupling's effect on the formation energy.", "The hull is built from a list of measured and predicted phases of these elements, in the same method. Most of those were relaxed by a learned potential and then loosely by DFT, which in a few left the potential's cell as it was.", "In our tests the cohesive energies of 22 transition metals missed by 0.4 eV per atom on average, and a compound carries its elements' errors in proportion.", "The states at the Fermi level are averaged over about 0.1 eV.", "A label such as Pt1 counts that element's sites, in the structure's order.", "The formation energy is relative to bcc Ba, fcc Pd (ferromagnetic in r²SCAN, unlike the real metal; the moments lower that metal by about 10 meV per Pd atom), fcc Pt and tetragonal In.", "Our list of phases has no other structure of this formula, so none was compared."], "values": {"formation_energy_eV_per_atom": -0.688, "energy_above_hull_meV_per_atom": 88, "cohesive_energy_eV_per_atom": 4.5, "band_gap_eV": 0.0, "states_at_fermi_level_per_eV_per_atom": 0.46, "unenhanced_sommerfeld_coefficient_mJ_per_K2_per_mol_of_atoms": 1.08, "density_g_per_cm3": 10.61, "volume_Å3_per_atom": 23.58, "magnetic_order": "none", "formation_energy_with_spin_orbit_eV_per_atom": -0.654, "band_gap_with_spin_orbit_eV": 0.0, "states_at_fermi_level_with_spin_orbit_per_eV_per_atom": 0.48, "dimensions_of_bonding": 3, "is_polar": false, "nearest_neighbours_Å": {"Pt–In": 2.66, "Pd–Pt": 2.76, "Ba–Pt": 3.47}, "neighbours": {"Ba": "8 Pt (4 at 3.47 and 4 at 3.65 Å), 2 Pd at 3.56 Å and 6 In (2 at 3.56 and 4 at 3.57 Å)", "Pd": "4 Pt at 2.76 Å, 4 In at 3.26 Å and 4 Ba at 3.56 Å [distorted cuboctahedron]", "Pt1 and Pt2": "4 In at 2.68 Å, 4 Pt at 3.26 Å and 4 Ba at 3.65 Å", "Pt3": "3 In (1 at 2.66 and 2 at 2.76 Å), 2 Pd at 2.76 Å and 4 Ba at 3.47 Å", "In1": "4 Pt at 2.76 Å, 4 Pd at 3.26 Å and 4 Ba at 3.56 Å [distorted cuboctahedron]", "In2": "5 Pt (1 at 2.66 and 4 at 2.68 Å) and 4 Ba at 3.57 Å"}, "lowest_mixture_of_other_formulas": [{"formula": "Ba4Pt9In13", "space_group": "P-6m2", "share_of_atoms": 0.368, "formation_energy_eV_per_atom": -0.765, "structure_is_by_analogy": true}, {"formula": "BaPt2", "space_group": "Fd-3m", "share_of_atoms": 0.345, "formation_energy_eV_per_atom": -0.863, "structure_is_from": "the Materials Project"}, {"formula": "Pd13In9", "space_group": "P-3m1", "share_of_atoms": 0.145, "formation_energy_eV_per_atom": -0.588, "structure_is_by_analogy": true}, {"formula": "Ba2PdPt3In4", "space_group": "P-4m2", "share_of_atoms": 0.141, "formation_energy_eV_per_atom": -0.783, "structure_is_from": "Alexandria"}], "energy_above_that_mixture_meV_per_atom": 88}, "structure": {"cell": {"a": 4.609, "c": 11.097}, "sites": [["Ba", "2g", 0, 0.5, 0.2445], ["Pd", "1a", 0, 0, 0], ["Pt", "1c", 0.5, 0.5, 0.5], ["Pt", "1d", 0, 0, 0.5], ["Pt", "2g", 0, 0.5, 0.8633], ["In", "1b", 0.5, 0.5, 0], ["In", "2g", 0, 0.5, 0.6234]], "relaxed_in": "r²SCAN", "before_relaxation": {"source": "a calculated one from the Alexandria database", "space_group": "P-4m2", "cell": {"a": 4.63, "c": 11.264}, "sites": [["Ba", "2g", 0, 0.5, 0.2448], ["Pd", "1a", 0, 0, 0], ["Pt", "1c", 0.5, 0.5, 0.5], ["Pt", "1d", 0, 0, 0.5], ["Pt", "2g", 0, 0.5, 0.862], ["In", "1b", 0.5, 0.5, 0], ["In", "2g", 0, 0.5, 0.6235]]}}, "notes_on_the_results": {"notes": ["No lower state came from starting with parallel spins."]}, "run_times": {"relaxation_and_ground_state": ["The learned potential PET-MAD, first guess at the structure, which DFT may not use (10 atoms): 22 s on 4 vCPUs (Intel Xeon).", "Our DFT code, r²SCAN single point, 5 runs (10 atoms): from 9 s (128 k-points, light settings) to 31 s (128 k-points, spin-polarised, light settings) on 4 vCPUs, summing to 97 s.", "Our DFT code, r²SCAN relaxation (10 atoms, 192 k-points, 6 steps): 16 s on 16 vCPUs (Intel Xeon).", "Our DFT code, r²SCAN single point with band energies (10 atoms, 196 k-points, bands at 111 k-points): 27 s on 16 vCPUs (Intel Xeon).", "Our DFT code, r²SCAN single point with density of states (10 atoms, 147 k-points, 1,176-point k-mesh for the density of states): 22 s on 16 vCPUs (AMD EPYC).", "Our DFT code, r²SCAN+SOC single point with density of states (10 atoms, 147 k-points, 1,176-point k-mesh for the density of states): 71 s on 16 vCPUs (AMD EPYC).", "Together these used 44 vCPU-minutes."]}}